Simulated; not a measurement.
{"material": "amorphous Zr₆₈Hf₁₆Y₁₆ oxide", "nominal_atomic_percent": {"Hf": 5.48, "O": 65.75, "Y": 5.48, "Zr": 23.29}, "how_its_cells_were_made": "The learned potential PET-MAD-S 1.6 cooled 6 melts of about 99 atoms (starting temperature 3700 to 4200 K) at 82 to 250 K/ps, with its pressure corrected to DFT's, to 45% of their starting temperature, and then to 300 K in a few ps. VASP, in r²SCAN+rVV10 without spin, then relaxed each glass's atoms and volume at 0 K. Springs kept the hot anions from pairing. So fast a quench leaves more disorder than a real glass has, and the composition may really crystallise or unmix.", "cell": "Number 1 of 6. One cell's values scatter about the glass's.", "atoms_in_the_cell": {"Hf": 5, "O": 65, "Y": 6, "Zr": 23}, "structure": {"method": "A learned potential's quench, last relaxed in r²SCAN+rVV10 by our DFT code.", "cubic_cell_side_angstrom": 10.763, "positions_angstrom": {"Hf": [[10.56, 5.21, 9.13], [5.9, 4.22, 10.67], [5.6, 10.08, 2.83], [1.78, 2.69, 9.93], [3.7, 2.32, 1.55]], "O": [[4.75, 5.78, 0.93], [10.57, 10.71, 7.71], [9.4, 7.58, 1.86], [8.67, 1.83, 0.28], [0.08, 2.98, 8.68], [10.4, 10.01, 2.22], [10.54, 8.16, 6.73], [7.03, 9.16, 1.46], [7.97, 2.7, 4.95], [5.47, 3.73, 4.55], [8.32, 10.31, 9.73], [3.91, 3.71, 10.34], [1.13, 9.11, 0.03], [3.11, 1.25, 10.59], [3.37, 3.74, 3.12], [1.71, 6.39, 1.04], [8.18, 1.92, 8.3], [7.01, 6.2, 2.99], [2.75, 1.28, 3.03], [3.87, 0.84, 6.43], [10.03, 3.06, 6.21], [1.7, 3.38, 1.2], [0.43, 5.39, 7.13], [9.7, 10.65, 4.54], [4.09, 7.92, 10.17], [0.97, 4.57, 4.74], [2.34, 2.02, 8.08], [5.35, 1.18, 4.09], [7.21, 5.3, 6.54], [4.56, 8.63, 1.84], [5.39, 6.42, 5.02], [7.74, 7.81, 6.99], [4.96, 0.61, 1.4], [1.6, 9.95, 5.15], [9.18, 5.56, 4.81], [1.74, 4.63, 9.41], [3.19, 3.76, 6.14], [6.78, 7.75, 9.61], [4.48, 9.52, 4.38], [0.35, 1.5, 10.74], [5.59, 3.4, 1.91], [2.37, 9.66, 8.24], [7.42, 0.67, 2.42], [0.93, 7.08, 3.58], [9.81, 4.59, 0.19], [5.09, 8.95, 7.37], [2.06, 9.45, 2.48], [3.93, 6.02, 8.25], [9.11, 8.06, 4.56], [5.6, 10.62, 9.56], [7.58, 10.43, 6.93], [10.63, 2.08, 3.1], [7.3, 5.72, 0.37], [1.57, 1.81, 5.4], [1.74, 7.13, 9.03], [8.82, 4.59, 8.34], [6.17, 2.3, 10.23], [2.35, 7.32, 6.08], [6.14, 4.97, 8.87], [5.88, 2.79, 7.18], [9.56, 6.96, 9.24], [3.36, 6.23, 3.26], [8.37, 3.6, 2.5], [10.5, 4.73, 2.53], [7.05, 9.46, 4.27]], "Y": [[5.65, 10.48, 5.83], [4.64, 1.73, 8.66], [3.22, 9.8, 0.35], [2.94, 8.17, 4.14], [0.25, 8.65, 8.87], [5.0, 4.84, 6.72]], "Zr": [[6.81, 2.46, 3.38], [0.92, 0.28, 3.56], [8.72, 5.65, 1.8], [3.32, 7.85, 7.75], [9.82, 3.61, 4.29], [8.65, 9.37, 2.93], [5.05, 5.25, 3.26], [1.19, 3.52, 6.75], [1.75, 5.05, 2.75], [7.7, 6.26, 8.45], [3.05, 5.97, 10.2], [0.64, 8.16, 1.7], [0.21, 6.62, 5.47], [1.87, 0.26, 6.85], [9.67, 1.18, 9.22], [5.79, 7.54, 0.62], [10.18, 2.85, 1.27], [7.03, 0.64, 0.29], [7.92, 3.28, 6.97], [7.44, 6.75, 5.1], [9.21, 9.55, 6.06], [3.61, 2.29, 4.8], [6.8, 9.39, 8.5]]}}, "density": {"method": "The volume that VASP's r²SCAN+rVV10 gave after the learned potential's quench.", "known_error": "It was 4% from the measured density (root mean square) in 45 oxide glasses and dense films.", "g_per_cm3": 6.08}, "thermal_conductivity": {"method": "Calculated by the harmonic theory of Allen and Feldman, in r²SCAN+rVV10 without spin, by our plane-wave PAW DFT code. That relaxed the cell's atoms again at its volume, to 0.003 eV/Å, and found its force constants by perturbation theory, at 500 eV and Γ. They were interpolated to 4×4×4 wavevectors, with the long-ranged forces of the Born charges. A mode's diffusivity sums its couplings to the others by the heat flux, and we gave that sum's delta function a Gaussian's standard deviation of 1.1 meV, which is four spacings of the lower half of the modes. The modes have Bose–Einstein statistics, and the structure is frozen at every temperature. Anharmonicity, the long free paths of sound waves, any electrons' heat and a film's interfaces are left out.", "known_error": "It usually reads low, and it failed its check on films. For about 55 bulk oxide glasses at room temperature, it gave a median 0.8 of the measured value, and 0.65 to 1.1 for eight in ten. About a quarter of those were measured as diffusivities, which we multiplied by our own heat capacities. For 19 oxide and nitride films the median was 0.8 too, but that range was 0.5 to 1.6, and it predicted the changes between one laboratory's films no better than assuming none. In–Zn and In–Ga–Zn oxides read 0.45 to 0.75, and no oxide of Hf or Zr could be checked. Other temperatures are nearly unchecked, and the cold values can be much lower still, as Si₃N₄'s was at 100 K.", "at_300_k_w_per_m_k": 0.981, "along_x_y_and_z_at_300_k_w_per_m_k": [1.04, 0.901, 1.0], "by_temperature_w_per_m_k": {"100 K": 0.477, "150 K": 0.677, "200 K": 0.818, "250 K": 0.915, "300 K": 0.981, "400 K": 1.06, "500 K": 1.11, "600 K": 1.13}}, "dielectric_response": {"method": "Perturbation theory in r²SCAN+rVV10 by our DFT code, on a shifted 2×2×2 mesh, with the ions' part from the harmonic modes at Γ. One soft mode can dominate that part in a cell.", "known_error": "These weren't themselves checked against measurements. In 356 oxide cells both constants were a median 2% above those of a method in VASP, whose static constant erred by about 25% against measured oxides. That one was 1.6 to 1.8 times too high for five of nine films with much La or Zr, and only 0.4 to 0.6 of the four highest measured constants, those of Nb₂O₅, SrTa₂O₆, LaLuO₃ and a bismuth borate.", "electronic_dielectric_constant": 4.57, "static_dielectric_constant": 22.7, "mean_born_charges_e": {"Hf": 4.94, "O": -2.55, "Y": 4.0, "Zr": 5.09}}, "notes_on_the_results": {"remarks": ["1 of the 6 melts showed Bragg peaks at first, and ended amorphous only when cooled again, faster."]}, "run_times": ["r²SCAN+rVV10 relaxation, perturbation theory with a field and Allen–Feldman sums in our DFT code (99 atoms): 696 s on 16 vCPUs (AMD EPYC)."]}